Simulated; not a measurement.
{"film": "amorphous In–Ga–Zn oxide (In:Ga:Zn = 4:1:1)", "defect": "an oxygen vacancy", "series": "Oxygen vacancies in amorphous In–Ga–Zn oxide (In:Ga:Zn = 4:1:1), from site to site", "method": "Plane-wave PAW DFT in our DFT code, at the one k-point (¼, ¼, ¼) and at the film's own fixed lattice. r²SCAN found the structures, with the middle of a smooth cutoff at 330 eV in the searches and then at 540 eV. HSE06, DD-PBE0 and HISS are single points at those structures, at 510 eV. DD-PBE0 has 1/ε∞ = 0.257 of exact exchange, by the film's calculated ε∞, and HISS is a double range-separated hybrid. An even number of electrons was relaxed without spin, and then tested for a lower magnetic state in r²SCAN, but in the hybrids only at saddles with a narrow gap. \"HSE06, relaxed\" is no single point, but has each structure converged again in HSE06. At each charge DFT relaxed starting structures about the site, and for a full shell that stayed there a learned potential proposed more. The lowest form at the site was taken, which needn't be the lowest in the cell. Where hops were searched, it then settled, step by step, into any lower minimum that it reaches with its electrons kept, either over less than 0.2 eV or, if that minimum is no hop away, by a way no higher than its lowest hop. Values are for the settled form unless they say otherwise. A vacancy lies at that O site of the perfect film which is left over when all O are matched to those by the least movement, so it can move while trapped electrons stay on some of the same metals. An ionised one often settles at another site, and its main level then includes that move. Annealing, which wasn't done, would let an ionised one find lower sites and the glass close up further about it, and so raise its levels. A formation energy has the Fermi level at the conduction edge, counts O from ½O₂ and H from ½H₂ at rest, and has Kumagai and Oba's correction for a charge's images. A level (q/q′) is the Fermi level at which those charges tie. Levels are counted from the same method's conduction edge in the perfect cell, with its atoms at rest, so a negative one is in the gap and a positive one in the band. That edge is at Γ, from a 2×2×2 mesh. Electrons that spread over more than a quarter of the atoms are the band's, and give no value. Atoms' shares and charges, lengths and harmonic wavenumbers are r²SCAN's. A free energy adds the ideal gas and three modes for each atom that comes or goes, and no other change in the film's vibrations or edges. To see whether the glass itself had relaxed, each full shell's form was undone, with any missing O put back in the best of up to 25 holes. A form one hop away wasn't, and may include such a gain. It's the end of one of the lowest few hops, and others may end lower. In, Ga and Zn count as bonded to O within 2.65, 2.35 and 2.5 Å, and to H within 2.45, 2.2 and 2.25. A bond to O is broken or made if it passes that by 0.15 Å on both sides. Coordinates are in Å from the O, the vacant site, the H or the middle of two H.", "film's_making": "The film is modelled by 7 cubic, periodic and stoichiometric cells of 174 atoms, with no surface and no hydrogen of their own. A learned potential cooled each from a melt, at 10 K/ps from 1,900 to 700 K, at no pressure. 1 more of this film's cells was dropped for beginning to crystallise. r²SCAN relaxed the cells to zero pressure, though a cube keeps a shear stress of about 1 GPa, and aged them: it put a vacancy (neutral, and +2) or a proton at each O, or a hydride beside each metal atom, relaxed, undid that and relaxed again, and kept any form that was over 0.04 eV lower with no O–O or metal–metal bond. A wider search can still find lower ones. A sputtered or ALD film isn't made so, and its structure may differ.", "known_errors": "At 34 sites r²SCAN's search was repeated with twice the effort and another seed. Of their 60 forms, 49 kept their energy within 0.05 eV. Seven came out lower, by up to 0.4 eV (about 30% of r²SCAN's gap), and four higher, by up to 0.75. Forms in five compositions were relaxed again in cells eight times as large, in r²SCAN at the lower cutoff and with no new search. Some bare vacancies then gave their electrons to the band, and fell by 0.4 to 1.5 eV (30% of r²SCAN's gap or more), so the small cell can hold forms that a film wouldn't. They were all three neutral ones whose filled level lay within 0.3 eV of the conduction edge, three of 13 from there to 0.7, and seven of nine at +1 within 0.6, but none of 13 deeper forms. With electrons kept at the defect, 39 levels moved by 0.05 eV (root mean square; 4% of that gap), and 81 formation energies by 0.06, but 20 others, in which more than five atoms move over 0.5 Å, by 0.18 (15%). At the same structures, 16 r²SCAN levels differed in VASP by 0.04 eV, and 40 formation energies by 0.07 (root mean squares; 3 and 5% of the gap). From each method's conduction edge, 29 levels lay on average 0.57 eV higher in r²SCAN than in the RPA with G₀W₀'s edge, and 0.40 higher in HSE06 (19 and 14% of G₀W₀'s gap). DD-PBE0's and HISS's differed from the RPA's by 2 and 5% of it (root mean squares), though their gaps are 17% wider. Where the ionised vacancy barely stays at its site, how far it settles depends on the search. ", "lab_check": "We found no measured thermodynamic level or formation energy of this defect in an amorphous film, so those and their trends with composition are unchecked. In crystalline ZnO, each method makes the vacancy deep, with no stable +1 charge, as is observed. Its filled level's depth there was 32% (1.0 eV) less than its absorption peak's energy in HSE06, which misses our bar of 0.8 eV, and 9 to 11% less in DD-PBE0 and HISS. With no bar set, 53 neutral vacancies' filled levels in amorphous InGaZnO₄ were compared with the mean optical depths of states in two sorts of transistor, which were put down to vacancies only by comparison with DFT. On average HSE06's were 17 and 31% too shallow, DD-PBE0's 36 and 13% too deep, and HISS's within 15%. HSE06's gap of amorphous InGaZnO₄ is 21% under measured ones, and DD-PBE0's and HISS's are 8 to 9% over.", "cell": {"atoms": "In48 Ga12 Zn12 O102", "side_Å": 13.05, "film's_density_g/cm³": 6.37}, "site": "cell 4, site 160 (In3Ga), an O that was chosen at random, apart from its cell's others", "that_O_in_the_perfect_film": {"its_metals_(and_how_many_O_each_has)": "Ga at 1.86 Å (4 O), In at 2.08 Å (5 O), In at 2.16 Å (6 O), In at 2.59 Å (6 O)", "Bader_charge_e": -1.29, "electron's_potential_energy_over_the_mean_at_O_eV": -0.14, "atoms_within_3.5_Å_xyz": "O 0.00 0.00 0.00; Ga -0.65 -0.54 1.66; In -0.04 -0.95 -1.84; In -1.40 1.58 -0.44; In 1.84 1.33 1.24; O -2.20 0.42 1.40; O 0.34 2.74 0.52; O -0.84 0.97 -2.51; O 2.82 0.08 -0.05; O 0.54 0.39 2.81; O -0.57 -2.34 1.78; O -0.53 -2.96 -1.25; O -3.11 0.28 -1.19; O 1.86 -1.19 -2.57"}, "cell's_gap_eV": {"r²SCAN": 1.27, "HSE06": 2.29, "DD-PBE0": 3.04, "HISS": 3.21, "HSE06, relaxed": 2.35}, "calculated_static_permittivity_in_the_correction": 14.0, "charges": [{"charge": "+2", "starting_structures": "26, of which 2 went to another place or bonding", "film's_change": {"furthest_move": "Ga by 0.75 Å", "move_over_0.5_Å": "1 Ga and 2 O", "bonds_broken": "1 In–O", "bonds_made": "1 Ga–O"}, "atoms_within_3.5_Å_xyz": "In -1.46 1.64 -0.36; In -0.14 -1.07 -2.11; O -1.89 0.45 1.46; O -0.78 0.88 -2.30; O 2.58 0.16 -0.05; Ga -0.74 -0.67 2.40; O 0.30 2.64 0.48; In 1.92 1.51 1.40; O -0.57 -2.32 1.64; O 0.68 0.49 2.86; O -0.56 -2.90 -1.27; O -3.12 0.33 -1.08; O 1.83 -1.22 -2.57", "formation_energy_eV": {"r²SCAN": 3.01, "HSE06": 3.13, "DD-PBE0": 3.81, "HISS": 4.27, "HSE06, relaxed": 3.19}, "of_which_the_images'_correction_in_r²SCAN_eV": 0.32, "a_lower_form_one_hop_away": {"hop": "the vacancy moves", "barrier_in_r²SCAN_eV": 0.42, "formation_energy_eV": {"r²SCAN": 1.56, "HSE06": 1.48, "DD-PBE0": 2.15, "HISS": 2.29, "HSE06, relaxed": 1.55}}}, {"charge": "+1", "starting_structures": "4, of which 4 gave electrons to the conduction band", "no_form": "r²SCAN found none here, and the hybrids weren't tried."}, {"charge": "0", "starting_structures": "32, of which 3 gave electrons to the conduction band", "trapped_electrons": {"of_the_highest_filled_level": "In with 4 O has 18% (and gains 0.60 e), Ga with 3 O has 15% (and gains 0.49 e)", "closest_of_those_metals": "In–Ga at 2.90 Å, against 3.58 in the perfect film"}, "film's_change": {"furthest_move": "Ga by 0.39 Å"}, "atoms_within_3.5_Å_xyz": "Ga -0.47 -0.52 1.31; In -0.06 -0.94 -1.53; In -1.44 1.68 -0.50; O -2.02 0.54 1.27; O 2.63 0.14 -0.04; O 0.58 0.41 2.63; O 0.32 2.73 0.42; O -0.82 1.04 -2.45; In 1.94 1.57 1.33; O -0.51 -2.28 1.77; O 1.79 -1.18 -2.50; O -0.50 -3.09 -1.25; O -3.16 0.29 -1.22", "trapped_electrons'_Kohn–Sham_level_eV": {"r²SCAN": -0.66, "HSE06": -1.22, "DD-PBE0": -1.92, "HISS": -1.76, "HSE06, relaxed": -1.33}, "formation_energy_eV": {"r²SCAN": 3.58, "HSE06": 3.35, "DD-PBE0": 3.38, "HISS": 3.79, "HSE06, relaxed": 3.35}}], "level_(+2/0)_from_the_conduction_edge_eV": {"r²SCAN": 0.28, "HSE06": 0.11, "DD-PBE0": -0.21, "HISS": -0.24, "HSE06, relaxed": 0.08}, "that_level_with_the_lower_forms_one_hop_away_eV": {"r²SCAN": 1.01, "HSE06": 0.94, "DD-PBE0": 0.62, "HISS": 0.75, "HSE06, relaxed": 0.9}, "stable_charge_at_the_conduction_edge,_before_any_hop": {"r²SCAN": "+2", "HSE06": "+2", "DD-PBE0": "0", "HISS": "0", "HSE06, relaxed": "+2"}, "those_methods_agree_on_it": false, "notes": ["In DD-PBE0 and HISS, the other charge is the stable one after that hop."], "note_on_the_runs": "A run of rough relaxations has up to four, with the time of all and the steps of the longest.", "run_times": ["rough r²SCAN relaxations of a search, in our DFT code, 22 runs (173 to 174 atoms): 46 to 363 s each on 8 vCPUs (AMD EPYC).", "relaxations with a learned potential, and not DFT, 2 runs (173 atoms): 6 to 8 s each on one shared H100.", "r²SCAN relaxation and single point, in our DFT code, 2 runs (173 atoms): 263 to 273 s each on 8 vCPUs (AMD EPYC).", "single points in HSE06, DD-PBE0, HISS, with the search for lower states, in our DFT code, 3 runs (173 to 174 atoms): 40 to 47 s each on one H200.", "HSE06 relaxation and single point, in our DFT code, 3 runs (173 to 174 atoms): 21 to 34 s each on one H200.", "rough r²SCAN relaxations of a search, in our DFT code (173 atoms): 198 s on 4 vCPUs (AMD EPYC).", "the molecule O₂ in each method, in our DFT code (2 atoms): 58 s on one H200.", "r²SCAN force constants by finite differences, in our DFT code (174 atoms): 281 s on 8 vCPUs (AMD EPYC).", "r²SCAN relaxation and single point, in our DFT code (174 atoms): 15 s on one H200.", "single points in r²SCAN, HSE06, DD-PBE0, HISS, with the search for lower states, in our DFT code (174 atoms): 136 s on one H200.", "single points in HSE06, with the search for lower states, in our DFT code (174 atoms): 38 s on one H200."]}